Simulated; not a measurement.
{"formula": "Fe10GaB3", "space_group": "Fm-3m", "property": "relaxed structure and formation energy", "method": {"name": "r²SCAN", "program": "dft", "known_error": "On magnetic metals in our tests, it missed measured formation enthalpies by 0.08 eV per atom and volumes by 2% on average. Its competing phases and elements may have used any of our builds. Put on one zero, their energies agreed within 0.13 meV per atom in nine of ten, but about one magnetic run in fifty ended in another state."}, "notes": ["A learned potential took the relaxation's first steps, and DFT finished it. No distortion of lower symmetry was looked for, except any that an order of spins or orbitals brings, so the crystal may be unstable against one.", "The hull is built from a list of measured and predicted phases of these elements, in the same method. Most of those were relaxed by a learned potential and then loosely by DFT, which in a few left the potential's cell as it was.", "In our tests the cohesive energies of 22 transition metals missed by 0.4 eV per atom on average, and a compound carries its elements' errors in proportion.", "The states at the Fermi level are averaged over about 0.1 eV.", "A label such as Fe1 counts that element's sites, in the structure's order.", "Our list of phases has no other structure of this formula, so none was compared.", "r²SCAN puts the magnetic metals Cr, Fe and Co too low in energy beside many of their compounds, so one that has been made can seem unstable, most of all where that element is among its competing phases. In our tests, the formation energies of CoSb, Co₂P, Zr₂Co, HfCo₂, FeGe, FeSi and Cr₃Si lay about 0.1 to 0.2 eV per atom above measured ones, but those of Pt's alloys with Cr or Fe (CrPt₃, FePt, FePt₃ and Fe₃Pt) lay about as far below.", "r²SCAN can give a metal moments that are too large, or that the real one lacks, and can choose the wrong order."], "values": {"formation_energy_eV_per_atom": -0.091, "energy_above_hull_meV_per_atom": 103, "cohesive_energy_eV_per_atom": 4.95, "band_gap_eV": 0.0, "states_at_fermi_level_per_eV_per_atom": 0.41, "unenhanced_sommerfeld_coefficient_mJ_per_K2_per_mol_of_atoms": 0.98, "density_g_per_cm3": 7.29, "volume_Å3_per_atom": 10.75, "magnetic_order": "ferromagnetic", "kind_of_order_is_decided_in_this_method": true, "net_moment_μB_per_formula_unit": 23.55, "dimensions_of_bonding": 3, "is_polar": false, "nearest_neighbours_Å": {"Fe–B": 2.1, "Fe–Ga": 2.49}, "neighbours": {"Fe1": "3 B at 2.10 Å, 9 Fe (3 at 2.45 and 6 at 2.67 Å) and 1 Ga at 2.49 Å", "Fe2": "2 B at 2.12 Å (154° apart), 9 Fe (1 at 2.44, 4 at 2.54 and 4 at 2.67 Å) and 2 Ga at 2.93 Å", "Ga": "16 Fe (4 at 2.49 and 12 at 2.93 Å)", "B": "8 Fe (4 at 2.10 and 4 at 2.12 Å) [BFe₈ square antiprism]"}, "lowest_mixture_of_other_formulas": [{"formula": "Fe2B", "space_group": "I4/mcm", "share_of_atoms": 0.643, "formation_energy_eV_per_atom": -0.243, "structure_is_from": "the Materials Project"}, {"formula": "Fe5Ga", "space_group": "C2/m", "share_of_atoms": 0.214, "formation_energy_eV_per_atom": -0.09, "structure_is_by_analogy": true}, {"formula": "Fe3Ga", "space_group": "Pm-3m", "share_of_atoms": 0.143, "formation_energy_eV_per_atom": -0.126, "structure_is_from": "the Materials Project"}], "energy_above_that_mixture_meV_per_atom": 103}, "structure": {"cell": {"a": 10.64}, "sites": [["Fe", "32f", 0.3849, 0.3849, 0.3849], ["Fe", "48h", 0, 0.169, 0.169], ["Ga", "8c", 0.25, 0.25, 0.25], ["B", "24e", 0.2741, 0, 0]], "relaxed_in": "r²SCAN", "before_relaxation": {"source": "a calculated one from the Alexandria database", "space_group": "Fm-3m", "cell": {"a": 10.603}, "sites": [["Fe", "32f", 0.3845, 0.3845, 0.3845], ["Fe", "48h", 0, 0.1677, 0.1677], ["Ga", "8c", 0.25, 0.25, 0.25], ["B", "24e", 0.2748, 0, 0]]}}, "notes_on_the_results": {"notes": ["The formation energy is relative to ferromagnetic bcc Fe, α-Ga and α-rhombohedral B."]}, "run_times": {"relaxation_and_ground_state": ["The learned potential PET-OMat, first guess at the structure, which DFT may not use (28 atoms): 8 s on 4 vCPUs (Intel Xeon).", "r²SCAN single point, 16 runs: from 11 s (28 atoms, 6×6×6 k-mesh, light settings) to 2.9 min (56 atoms, 150 k-points, spin-polarised) on 4 vCPUs, summing to 16 min.", "r²SCAN single point, 2 runs (28 atoms, spin-polarised, light settings): 5 s (6×6×6 k-mesh) and 6 s (5×5×5 k-mesh) on one H100 GPU.", "r²SCAN single point, 2 runs (spin-polarised, light settings): 6 s (28 atoms, 5×5×5 k-mesh) and 33 s (56 atoms, 108 k-points) on 16 vCPUs (AMD EPYC).", "r²SCAN relaxation, 3 runs (28 atoms, 5×5×5 k-mesh, spin-polarised): from 36 s (6 steps) to 1.9 min (7 steps) on 4 vCPUs (Intel Xeon 6975P-C), summing to 3.8 min.", "r²SCAN relaxation (56 atoms, 64 k-points, spin-polarised, 8 steps): 7 s on one H100 GPU.", "r²SCAN single point with band energies (28 atoms, 7×7×7 k-mesh, bands at 47 k-points, spin-polarised): 4 s on one H100 GPU.", "Together these used 90 vCPU-minutes and 21 s of an H100."]}}